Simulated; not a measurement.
{"step": "BHOH* → BH* + OH*", "face": "Mo(321)", "about": "Part of a network of reactions for the thermal atomic layer deposition of Mo on itself. The slab was cut from the crystal at rev-vdW-DF2's lattice (a = 3.149 Å), and is 8.2 Å thick, with its lowest 45% of atoms held. It has narrow (110) terraces, between close-packed steps. In rev-vdW-DF2's tests of this slab with Cl, CO and an adatom, a finer k-mesh than the energies' moved an energy of adsorption by up to 0.02 eV (0.9%), a wider cell (where the site was the same) by 0.010 eV (0.5%), and more held layers by 0.007 eV (0.4%), where the percentages are of those energies' mean size.", "method": "Plane-wave PAW DFT in our DFT code. rev-vdW-DF2 made the structures and vibrations, from starts that learned potentials proposed, and r²SCAN+rVV10, optB88-vdW and RPBE are single points on those structures. optB88-vdW is close kin to rev-vdW-DF2, so their agreement shows little, and RPBE has no dispersion, so it binds large fragments too weakly. A star marks what is adsorbed. Each fragment is alone in its cell on a clean face, where a film that grows is crowded and rough. Energies are electronic, with no zero-point energy unless they say so. The slab is Mo66, with its lowest 30 atoms held, in a cell of 1.11 nm² by 25 Å, with a dipole correction. Its k-mesh is 2×2 shifted for structures and 3×3 for energies, which are extrapolated from a Gaussian smearing of 0.2 eV. Each energy had a search for lower electronic states. rev-vdW-DF2's also tested for a magnet, and the other methods have spin only where it found one. Wavenumbers are with the slab held still, so by the reduced mass the stretch of a bond to one of its atoms is too low, by up to about half where that atom is much the lighter. Reactants and products are each at their lowest found, and apart, from runs that aren't among those timed here. Atoms count as bonded within 1.22 times the sum of their covalent radii plus 0.1 Å, and hollows of different stacking aren't told apart.", "search": "The learned potential PET-MAD began 18 scans and 40 guesses with the bonds half made, and refined the lowest, which it also tried at 24 other places. Another learned potential climbed from 32 copies of the lowest tops. DFT tried 2 of the lowest paths, and a lower one may exist. Moves between sites and conformers are taken to be faster than the step. One calculator jumped between all these structures, which is the likely cause of any warning on its trajectory's energy.", "known_errors": ["Against 15 barriers of small molecules on Ru, Rh, Ir and NiAl, derived from measurements (three are those of functionals that match molecular beams, one of them RPBE), the mean absolute error was 0.41 eV (46% of the mean size) in rev-vdW-DF2, 0.50 (55%) in r²SCAN+rVV10, 0.35 (39%) in optB88-vdW and 0.16 (18%) in RPBE. On average rev-vdW-DF2 put the 7 from the gas 0.56 eV (77%) too low, the 5 splittings on the surface 0.29 eV (31%) too low and the 3 recombinations 0.28 eV (22%) too high. In rev-vdW-DF2, 29 differences between them of over 0.2 eV (0.87 on average) were 58% off, and 86% had the right sign. So rev-vdW-DF2 missed our pass mark (0.2 eV and 25%, with differences under 50% off and 85% right in sign). RPBE met it. Trends between faces are barely tested. No measured case had a halogen, a precursor or a large ligand, or was on Mo or a silicide.", "A random 162 steps were searched again on PET-MAD alone, about three times as hard and from another seed. In rev-vdW-DF2 its top was over 0.1 eV lower (about 14% of a typical barrier) in 24, and that much higher in 11. Only 10 of the lower ones were converged saddles that lead to the products, and those were at most 0.5 eV lower.", "As a test of the program alone, VASP made r²SCAN+rVV10 single points on the same structures for 1099 steps of smaller fragments without spin. Its barriers differed from our DFT code's by a mean 0.004 eV (0.6% of their mean size), and by at most 0.03."], "outcome": "The top is a saddle that was converged on DFT's forces, with a negative curvature along its mode. DFT relaxations from its two sides gave the structures before and after it. Those could stop at 0.05 eV/Å, so either may be a shelf and no true minimum.", "top_above_the_reactants_eV": {"rev-vdW-DF2": 0.42, "r²SCAN+rVV10": 0.43, "optB88-vdW": 0.41, "RPBE": 0.45, "range": "0.04 eV, 9% of their mean size (0.02 eV without RPBE)"}, "reaction_energy_eV": {"rev-vdW-DF2": -0.59, "r²SCAN+rVV10": -0.69, "optB88-vdW": -0.62, "RPBE": -0.66, "range": "0.10 eV, 16% of their mean size (0.10 eV without RPBE)", "signs": "agree"}, "rates": {"about": "By transition-state theory, at kT/h over the highest in free energy of the top and the two sides, with no tunnelling, diffusion or count of equivalent paths. Where two fragments meet, a constant is per site, and is to be multiplied by both coverages. The adsorbate's atoms vibrate harmonically on a rigid slab, with imaginary modes and those under 50 cm⁻¹ raised to that, which understates the entropy of what is loosely bound.", "°C": [200, 300, 400], "forward": {"rev-vdW-DF2_zero_point_change_to_the_top_eV": -0.06, "rev-vdW-DF2_prefactor_over_the_top_at_300_°C_per_s": "5.0e+12", "log10_rate_constant_per_s": {"rev-vdW-DF2": [8.8, 9.5, 10.1], "r²SCAN+rVV10": [8.8, 9.5, 10.0], "optB88-vdW": [8.9, 9.6, 10.1], "RPBE": [8.5, 9.3, 9.9], "range": [0.4, 0.3, 0.2], "range_without_RPBE": [0.1, 0.1, 0.1]}}, "backward": {"rev-vdW-DF2_zero_point_change_to_the_top_eV": -0.01, "rev-vdW-DF2_prefactor_over_the_top_at_300_°C_per_s": "4.7e+12", "log10_rate_constant_per_s": {"rev-vdW-DF2": [1.9, 3.8, 5.2], "r²SCAN+rVV10": [0.8, 2.9, 4.4], "optB88-vdW": [1.8, 3.7, 5.1], "RPBE": [0.9, 3.0, 4.5], "range": [1.1, 0.9, 0.8], "range_without_RPBE": [1.1, 0.9, 0.8]}}}, "in_rev-vdW-DF2": {"apart": {"BHOH*": "B to 4 Mo; H to 1 Mo; O to 1 Mo", "BH*": "B to 4 Mo; H to 1 Mo", "OH*": "O to 2 Mo"}, "along_the_path": {"before": {"eV_against_the_top_on_the_structures_mesh": -0.43, "parting_B1–O3_Å": 1.48, "bonded": "B to 4 Mo; H to 1 Mo; O to 1 Mo"}, "top": {"eV_against_the_top_on_the_structures_mesh": 0.0, "parting_B1–O3_Å": 1.98, "bonded": "B to 4 Mo; H to 1 Mo; O to 2 Mo"}, "after": {"eV_against_the_top_on_the_structures_mesh": -0.68, "parting_B1–O3_Å": 3.01, "bonded": "B to 4 Mo; H to 1 Mo; O to 2 Mo"}}, "at_the_top": {"bonds_to_the_slab_Å": {"B1–Mo(s)": [2.17, 2.25, 2.46, 2.51], "H2–Mo(s)": [2.04], "O3–Mo(s)": [2.17, 2.25]}, "own_bonds_Å": {"B1–H2": 1.27, "O3–H4": 0.98}, "bader_charge_e": -1.06, "bader_charges_e": {"B1": 0.12, "H2": -0.55, "O3": -1.19, "H4": 0.56}, "work_function_eV": {"clean": 4.45, "with_it": 4.07}, "d_band_centre_of_the_bonded_atoms_when_clean_eV": -0.19, "largest_move_of_a_slab_atom_Å": 0.14, "wavenumbers_cm-1": "340i 215 241 318 402 482 506 529 640 979 2012 3564", "structure_Å": "B1 0.00 0.00 0.26; H2 0.88 0.43 1.08; O3 -1.38 -0.72 1.49; H4 -1.29 -0.81 2.46; Mo(s) 0.92 -1.53 -1.43; Mo(s) -1.13 0.39 -1.54; Mo(s) 1.83 0.90 -0.67; Mo(s) -1.03 -2.28 0.03; Mo(s) -3.11 -0.36 0.10"}}, "run_times": ["a search for a fragment's poses with the learned potential PET-MAD (70 atoms): 112 s on 16 vCPUs (AMD EPYC).", "a search for a step's saddles with the learned potential PET-MAD (70 atoms): 1,041 s on 16 vCPUs (AMD EPYC).", "rev-vdW-DF2 search for a saddle and its ends in our DFT code, with the learned potential PET-MAD choosing the steps (70 atoms): 1,067 s on 16 vCPUs (Intel Xeon).", "rev-vdW-DF2 relaxation of a slab in our DFT code (66 atoms): 29 s on 16 vCPUs (AMD EPYC).", "rev-vdW-DF2 single point on a slab in our DFT code, with a search for lower electronic states, 3 runs (66 to 70 atoms): 16 to 300 s each on 16 vCPUs (AMD EPYC).", "r²SCAN+rVV10 single point on a slab in our DFT code, with a search for lower electronic states, 2 runs (66 to 70 atoms): 117 to 153 s each on 16 vCPUs (AMD EPYC).", "optB88-vdW single point on a slab in our DFT code, with a search for lower electronic states, 2 runs (66 to 70 atoms): 36 to 45 s each on 16 vCPUs (AMD EPYC).", "RPBE single point on a slab in our DFT code, with a search for lower electronic states, 2 runs (66 to 70 atoms): 34 to 42 s each on 16 vCPUs (AMD EPYC).", "searches for saddles and their ends with a learned potential, and not DFT (70 atoms): 28 s on one shared H100.", "rev-vdW-DF2 force constants of an adsorbate by finite differences in our DFT code (70 atoms): 400 s on 16 vCPUs (AMD EPYC)."]}